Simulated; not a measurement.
{"formula": "CsLaP4O12", "space_group": "P2_1", "property": "relaxed structure and ground state", "method": {"name": "vdW-DF3-opt2", "program": "VASP 6.6.1", "in_general": "The crystal is relaxed with density functional theory in VASP, a plane-wave PAW code, using vdW-DF3-opt2, a nonlocal van der Waals functional, with spin. DFT starts from a learned potential's guess (PET-MAD or PET-OMat) where that lies near the starting structure, and from the starting structure too where the guess goes far. A few collinear magnetic orders are tried wherever a moment survives, and the relaxation keeps the starting symmetry unless such an order lowers it. All this is at 0 K, for perfectly ordered crystals, without zero-point energy, spin–orbit coupling or a Hubbard U. VASP gives the energies, forces and stresses, and our own optimiser moves the atoms and the cell, with the stress corrected for the finite cutoff."}, "structure": {"cell": {"a": 7.241, "b": 9.319, "c": 8.838, "beta": 99.37}, "sites": [["Cs", "2a", 0.1737, 0.0018, 0.1773], ["La", "2a", 0.297, 0.8386, 0.6956], ["P", "2a", 0.1457, 0.4655, 0.5451], ["P", "2a", 0.1933, 0.41, 0.2263], ["P", "2a", 0.4169, 0.6094, 0.0674], ["P", "2a", 0.4382, 0.233, 0.6297], ["O", "2a", 0.0082, 0.8674, 0.8182], ["O", "2a", 0.0353, 0.8852, 0.4878], ["O", "2a", 0.1493, 0.6037, 0.6307], ["O", "2a", 0.227, 0.4959, 0.3882], ["O", "2a", 0.2263, 0.5377, 0.1101], ["O", "2a", 0.2971, 0.3634, 0.6472], ["O", "2a", 0.3437, 0.2987, 0.2321], ["O", "2a", 0.339, 0.0932, 0.5943], ["O", "2a", 0.359, 0.6791, 0.9161], ["O", "2a", 0.4221, 0.7847, 0.4655], ["O", "2a", 0.4243, 0.0042, 0.9114], ["O", "2a", 0.4549, 0.7361, 0.1933]], "relaxed_in": "vdW-DF3-opt2", "starting_structure": "a measured one from the Crystallography Open Database", "before_relaxation": {"space_group": "P2_1", "cell": {"a": 7.218, "b": 9.254, "c": 8.864, "beta": 99.38}, "sites": [["Cs", "2a", 0.174, 0, 0.1749], ["La", "2a", 0.2978, 0.8346, 0.6973], ["P", "2a", 0.1474, 0.459, 0.544], ["P", "2a", 0.1946, 0.411, 0.2282], ["P", "2a", 0.4168, 0.6121, 0.0731], ["P", "2a", 0.4393, 0.2267, 0.6251], ["O", "2a", 0.005, 0.8675, 0.8175], ["O", "2a", 0.0374, 0.8892, 0.489], ["O", "2a", 0.1624, 0.5924, 0.6349], ["O", "2a", 0.2231, 0.4913, 0.3886], ["O", "2a", 0.2305, 0.54, 0.117], ["O", "2a", 0.2875, 0.3465, 0.6333], ["O", "2a", 0.3433, 0.3007, 0.2329], ["O", "2a", 0.3521, 0.0841, 0.5941], ["O", "2a", 0.3567, 0.6851, 0.9257], ["O", "2a", 0.423, 0.7828, 0.4651], ["O", "2a", 0.4263, 0.0062, 0.9106], ["O", "2a", 0.4607, 0.7361, 0.1993]]}}, "values": {"volume_Å3_per_atom": 16.35, "density_g_per_cm3": 3.32, "formation_energy_eV_per_atom": -2.575, "band_gap_eV": 5.08, "least_direct_gap_eV": 5.09, "magnetic_order": "none"}, "measured": ["Measured at an unlisted temperature: a = 7.218 Å, b = 9.254 Å, c = 8.864 Å and β = 99.38° (Sun et al., Acta Crystallographica E, 2004; COD 2203259). The relaxed volume is 0.7% larger. In the measured cell, the relaxed fractional coordinates put every atom within 0.19 Å of its measured place."], "notes_on_the_results": {"notes": ["Relaxed CsLaP₄O₁₂: space group P2_1, 36 atoms in the primitive cell, 16.35 Å³ per atom, 3.32 g/cm³", "Neighbours: Cs has 10 O at 3.03 to 3.78 Å [1 more O at 3.97 Å]. La has 8 O at 2.41 to 2.60 Å. P1, P2, P3 and P4 have 4 O at 1.48 to 1.63 Å. O1 has 1 P at 1.50 Å, 1 La at 2.52 Å and 2 Cs at 3.44 and 3.66 Å. O2, O3, O7 and O11 have 1 P at 1.49 to 1.50 Å, 1 La at 2.45 to 2.60 Å and 1 Cs at 3.03 to 3.26 Å. O4 and O6 have 2 P at 1.61 to 1.62 Å (130 to 141° apart). O5 and O12 have 2 P at 1.62 to 1.63 Å (131 to 132° apart) and 1 Cs at 3.19 to 3.54 Å. O8 and O10 have 1 P at 1.50 Å, 1 La at 2.41 to 2.57 Å and 1 Cs at 3.51 to 3.78 Å. O9 has 1 P at 1.48 Å and 1 La at 2.43 Å. The shortest Cs–P distance is 3.65 Å.", "Formation energy: −2.575 eV per atom, from bcc Cs (space group Im-3m), double hcp La (space group P6_3/mmc), black P (space group Cmce; measured enthalpies usually start from red P or else from white P, which lies higher) and O₂ molecules.", "Magnetism: no moments survive from a start with parallel spins.", "Band gap (vdW-DF3-opt2): 5.08 eV, indirect, from the zone-boundary point k = (0.5, 0, −0.5) to Γ. The least direct gap is 5.09 eV, at Γ. Here k is in the reciprocal axes of the conventional cell."]}, "run_times": {"this_calculation": ["The learned potential PET-MAD, first guess at the structure, which DFT may not use (36 atoms): 20 s on 4 vCPUs (AMD EPYC).", "VASP, vdW-DF3-opt2 single point, 2 runs (36 atoms): 3.0 min (12 k-points, spin-polarised, light settings) and 5.8 min (40 k-points) on 32 vCPUs.", "The learned potential PET-OMat, finite-difference Hessian to precondition DFT's relaxation (36 atoms): 23 s on 4 vCPUs (Intel Xeon).", "VASP, vdW-DF3-opt2 relaxation (36 atoms, 12 k-points, 4 steps): 9.5 min on 32 vCPUs (Intel Xeon).", "VASP, vdW-DF3-opt2 single point with band energies (36 atoms, 16 k-points, bands at 89 k-points): 14 min on 32 vCPUs (Intel Xeon).", "Together these used 17 vCPU-hours."]}}